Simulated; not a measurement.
{"formula": "C10H8N6", "space_group": "P2_1", "property": "effective masses", "method": {"name": "r²SCAN+rVV10 without spin–orbit coupling or phonons, as the bare bands' conductivity masses, averaged over each edge's carriers at 300 K", "program": "The DFT code and BoltzTraP2 26.3.1"}, "notes": ["A carrier's mass is the harmonic mean over directions.", "The distance to the next band is the least at one k-point, among the states within 0.1 eV of the edge.", "Values are capped at 50 mₑ. A heavier mass is only rough, and the interpolation's noise can make it far too light.", "Coordinates of k are in the reciprocal axes of the conventional cell.", "The remaining notes are on the crystal's structure and ground state.", "In a crystal of molecules, the gap in r²SCAN+rVV10 was typically 35 to 45% narrower than by G₀W₀ in our tests."], "caution": "Some of these results are doubtful; see the notes after them.", "structure": {"cell": {"a": 3.586, "b": 16.303, "c": 7.693, "beta": 96.97}, "sites": [["C", "2a", 0.0444, 0, 0.4845], ["C", "2a", 0.0848, 0.5551, 0.6582], ["C", "2a", 0.0923, 0.5307, 0.8327], ["C", "2a", 0.205, 0.634, 0.6204], ["C", "2a", 0.2132, 0.5844, 0.9669], ["C", "2a", 0.3239, 0.6884, 0.7537], ["C", "2a", 0.3249, 0.6633, 0.9267], ["C", "2a", 0.3621, 0.8001, 0.0704], ["C", "2a", 0.3459, 0.2674, 0.6777], ["C", "2a", 0.3742, 0.1969, 0.7738], ["H", "2a", 0.0039, 0.4696, 0.8656], ["H", "2a", 0.2093, 0.6523, 0.4853], ["H", "2a", 0.2138, 0.5654, 0.1019], ["H", "2a", 0.2127, 0.8332, 0.9617], ["H", "2a", 0.3027, 0.8971, 0.3593], ["H", "2a", 0.217, 0.2766, 0.5448], ["H", "2a", 0.2763, 0.1351, 0.7463], ["H", "2a", 0.4167, 0.7495, 0.7237], ["N", "2a", 0.0145, 0.0117, 0.6534], ["N", "2a", 0.1654, 0.9449, 0.7376], ["N", "2a", 0.2114, 0.9273, 0.4687], ["N", "2a", 0.2854, 0.8938, 0.6283], ["N", "2a", 0.4401, 0.7184, 0.0651], ["N", "2a", 0.4876, 0.8312, 0.2246]], "relaxed_in": "r²SCAN+rVV10", "starting_structure": "a measured one from the Crystallography Open Database"}, "values": {"electron_mass_mₑ": 2.4, "electron_masses_by_direction_mₑ": {"along b": 1.5, "at 5° from the normal to the bc plane": 2.5, "at 5° from c": 6.3}, "electron_density_of_states_mass_mₑ": 2.7, "effective_density_of_conduction_states_at_300_K_per_cm3": 1.1e+20, "conduction_bottom_at": "zone-boundary point k = (0.5, 0, 0)", "distance_to_the_next_conduction_band_eV": 0.02, "hole_mass_mₑ": 7.1, "hole_masses_by_direction_mₑ": {"along a": 2.5, "along b": "over 50", "normal to the ab plane": "over 50"}, "hole_density_of_states_mass_mₑ": 8.6, "effective_density_of_valence_states_at_300_K_per_cm3": 6.3e+20, "valence_top_at": "zone-boundary point k = (0, 0, 0.5)", "distance_to_the_next_valence_band_eV": 0.0}, "ground_state": {"method": "r²SCAN+rVV10", "program": "dft", "energy_above_hull_meV_per_atom": 249, "magnetic_order": "none"}, "notes_on_the_results": {"notes": ["Holes, whose edge lies at the zone-boundary point k = (0, 0, 0.5): 2.53 mₑ along a, 51 along b and 130 normal to the ab plane, with a harmonic mean of 7.09. Their density-of-states mass, with all bands and valleys, is 8.56 mₑ. At the edge's own wavevector, the next band lies 0.02 eV lower. Among the states within 0.1 eV of the edge, that vertical distance falls to zero.", "The remaining notes are on the crystal's structure and ground state.", "Its volume ends 6% smaller than in the measured structure from which it began. The calculation leaves out thermal and zero-point expansion."], "on_the_method": {"known_error": "We have no test on crystals of molecules or on bands as narrow as its holes', whose masses depend strongly on the functional, and whose real carriers often hop as small polarons."}}, "run_times": {"this_property": ["r²SCAN+rVV10 single point with band energies, 7 runs (48 atoms, 20 k-points): from 9 s (bands at 1 k-point) to 65 s (bands at 320 k-points) on 16 vCPUs (AMD EPYC), summing to 4.7 min.", "BoltzTraP2, band interpolation and Boltzmann transport (48 atoms, 6 bands, 629 irreducible k-points): 23 s on 4 vCPUs (AMD EPYC).", "Together these used 77 vCPU-minutes."]}}